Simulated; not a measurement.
{"title": "HI breaking the Ge–Ge back bond of (*Ge)(*GeH)₂GeI, on Ge(110), with one H on each top Ge atom", "sort": "cleavage of a back bond", "process": "chemical etching, by neutral molecules or atoms in a vacuum, with no ions, light or solvent", "equation": "(*Ge)(*GeH)₂GeI + HI(g) → (*GeH)₂GeI₂ + *GeH", "notation": "A star marks an atom that is bound to the rest of the solid, a dot a dangling bond, and (g) one molecule or atom in the gas.", "surface": "Ge(110), with one H on each top Ge atom. On the reacting Ge atom, I took the place of H.", "molecules": ["HI, hydrogen iodide"], "series": [{"series": "A molecule breaks one of a surface atom's bonds (the proton's relay: none; the surface: Ge(110), with one H on each top Ge atom; the site: 1; the bond: to *Ge (a back bond); the atom's end groups: I; the atom's bonds to the solid: 3)", "what_changes": "the etchant", "here": "HI"}, {"series": "A molecule breaks one of a surface atom's bonds (the etchant: HI; the proton's relay: none; the surface: Ge(110), with one H on each top Ge atom; the site: 1; the atom's end groups: I; the atom's bonds to the solid: 3; the kind of bond: one to the solid)", "what_changes": "the bond", "here": "to *Ge (a back bond)"}, {"series": "A molecule breaks one of a surface atom's bonds (the etchant: HI; the proton's relay: none; the atom's end groups: I; the atom's bonds to the solid: 3; the kind of bond: one to the solid)", "what_changes": "the surface and its site, and where an atom has unlike bonds the one that breaks", "here": "Ge(110), with one H on each top Ge atom; site 1; (*Ge)(*GeH)₂GeI; bond to *Ge (a back bond)"}, {"series": "A molecule breaks one of a surface atom's bonds (the etchant: HI; the proton's relay: none; the surface: Ge(110), with one H on each top Ge atom; the site: 1; the atom's end groups at first: I; the kind of bond: one to the solid; the earlier steps' gas: HI)", "what_changes": "the number of earlier steps on that atom, and where an atom has unlike bonds the one that breaks", "here": "0, (*Ge)(*GeH)₂GeI, bond to *Ge (a back bond)"}, {"series": "A molecule breaks one of a surface atom's bonds (the etchant: HX; the proton's relay: none; the surface: Ge(110), with one H on each top Ge atom; the site: 1; the bond: to *Ge (a back bond); the atom's end groups: X; the atom's bonds to the solid: 3)", "what_changes": "the halogen X", "here": "I"}], "method": {"slab": "The slab was cut from the bulk crystal, with 5 atomic layers and an H-capped back. The lowest layer and its H are held. For this record DFT relaxed all but the 24 held atoms of the slab's 84 (Ge₆₀H₂₃I), in a periodic cell of 12.00 by 11.31 Å at 90° (1.36 nm²) that is 27.5 Å high. The cell's sides and the held atoms' places were set beforehand, with our DFT code, another plane-wave PAW code.", "dft": "Plane-wave PAW DFT in VASP 6.6.1, with a cutoff of 500 eV, a 2×2 mesh of k-points shifted from Γ by 0.5 and 0.5 of a step, Gaussian smearing of 0.01 eV and a dipole correction. Each gas is one molecule in a box, at the same cutoff. The PAW datasets are VASP's Ge_GW, Ge_d, H_GW and I, whose projectors are applied in real space on slabs. Of an element's two, the one with the d shell as valence is for its atoms in the bonds that the search named, those that leave, those bound to N, O or F before the step, and a gas's. Structures were converged on r²SCAN+rVV10's own forces, to 0.045 eV/Å unless a doubt says otherwise, by our optimiser, in which a learned potential only chooses the next point. Each energy is then a single point from a fresh start, with its total moment held at a whole number. Where a closed shell on a slab had orbitals that polarise easily, or a narrow gap, a start with opposed moments was tried too, and a triplet if that won, if the gap was narrow or, in r²SCAN+rVV10, if one atom had filled and empty levels close together. A molecule with a small gap was tried at other total moments. Other methods began from r²SCAN+rVV10's moments, and on a slab kept an open shell's total. The lowest state is given, and that search can miss a lower one. The values in HSE06-D3(BJ), rev-vdW-DF2 and RPBE are such single points on r²SCAN+rVV10's structures, and not those methods' own minima or saddles. RPBE has no dispersion term, so can put a state that dispersion binds, as it does a large adsorbed molecule, far too high. Short launches in RPBE start each run, seed its spins, and print the charges of r²SCAN+rVV10's orbitals, which they then hold still. Their energies and forces, of which VASP can warn, aren't used. HSE06's exact exchange is on VASP's coarser grid (PRECFOCK = Fast), which by an estimate puts about 1% of such cases off by 0.02 to 0.05 eV, or over 10% of a small value.", "search": "Paths were searched with the potential PET-MAD (PET-MAD-S 1.6, learned from r²SCAN without spin), with D3(BJ) added. From 1 choice of reacting atoms it relaxed 112 poses with the bonds half made, tried to climb from 16 of them to saddles, and drove the bonds from 10 other starts, and found 8 paths, repeats included. 2 of the lowest paths were then tried in DFT. The record gives one that runs downhill from the gas if there is one, and otherwise the lowest, preferring those without side reactions. Each saddle has a negative curvature in DFT, and was followed down on both sides. A lower path, or another reaction altogether, may exist. Any barrier between the gas and the path's start wasn't searched for in DFT. Beside those counts, a second search from 36 new starts, with another learned potential, offered DFT one further path. The lowest product was also sought by a second search, from new starts.", "clusters": "A value “on a cluster” is the slab's in HSE06-D3(BJ), plus the named method's less HSE06-D3(BJ)'s on H16Ge7I2, which is cut from each structure around the reacting atoms, with H on its 13 cut bonds. A gas is its own cluster. Those runs are PySCF's, all-electron and scalar-relativistic (X2C), with density fitting and no counterpoise correction. The functionals are in x2c-TZVPPall with added diffuse functions, and the VV10 and rVV10 terms are evaluated on densities that were converged without them. Whatever the cluster leaves out, such as most of a molecule's binding by dispersion, stays the hybrid's. As a test of the cut, the change from r²SCAN+rVV10 to HSE06-D3(BJ) in the barrier differs by 0.03 eV between cluster and slab, or 1% of that value. In six steps of deposition, ωB97M-V's values on a cluster lay a mean 0.07 eV (6%) from its values on the whole slab in our DFT code, mostly binding more, and 0.19 eV (25%) for one adsorption.", "zero_point_terms": "They are harmonic, from the vibrations of 12 atoms at and around the reacting bonds, with all the others held. DFT's are from central differences of 0.03 Å, which soften the turning of an X–H, so that a free H₂'s or HF's reads up to about 200i cm⁻¹. "}, "known_errors": ["Where 17 saddles from the same search were set against experiments, mostly for small molecules on silicon and metals, r²SCAN+rVV10's energy from the gas was off by 0.38 eV on average (70% of their mean size), and too low in 16. Against seven measured activation energies of eliminations from silanes, halodisilanes and germanes in the gas, r²SCAN+rVV10 with zero-point terms was off by 0.18 eV on average (8%), and missed our mark on the changes between like reactions (0.28 eV off, or about 100% of their mean size). On those molecules ωB97M-V (7%) and CCSD(T) (5%) met our marks. The highest step of one atom's removal didn't predict the measured activation energies of eight whole etches of Si and SiO₂, and missed our mark. Three of those, all by halogens or their atoms, had a stage for which no path to a stable product was found, and the other five were off by 0.8 eV on average (about 80%). These checks, and any counts of repeated searches, are from calculations in our DFT code, another code. The quickest 26 of 28 steps that were searched afresh in both codes had the same sort of outcome, though in one a search found only a part of the path. Their r²SCAN+rVV10 barriers and other energies differed by a mean 0.018 eV (under 2%), and by at most 0.05 eV but for two reaction energies (0.13 and 0.28 eV), whose searches probably found different products. The other 2 weren't compared.", "In a random 44 steps with a whole barrier, a harder search from another seed moved that by a mean 0.04 eV (3%), and lowered no highest saddle by over 0.05 eV, but in two it found only a barrier 0.3 or 0.5 eV (5 or 48%) higher. Of eight with a partial or stray path, it lowered one by 1.05 eV (75% of those barriers' mean). Of 11 with no barrier, it gave a saddle in one. ", "Energies are electronic ones, extrapolated to no smearing, with no zero-point, thermal or entropy terms and no spin–orbit coupling. They hold for this slab and coverage, and the slab's size wasn't varied for this case."], "doubts": ["Some of these results are doubtful; see the notes after them."], "reacting_bonds": {"mechanism_searched": "The reacting Ge atom gains I, and the Ge atom from which it parts gains H.", "site_and_mechanism": "directly", "bonds_to_form": ["Ge49–I85", "Ge45–H86"], "bonds_to_break": ["I85–H86", "Ge49–Ge45"]}, "outcome": "Two saddles were found on the path.", "values": [{"quantity": "barrier", "definition": "The energy of saddle 2 less that of the path's start. It's the path's largest rise from a minimum to a later saddle.", "eV": {"r²SCAN+rVV10": 1.95, "HSE06-D3(BJ)": 1.92, "rev-vdW-DF2": 1.65, "RPBE": 1.96, "ωB97M-V on a cluster": 2.21}, "agreement": "The slab's 3 methods with dispersion span 0.30 eV, or 15% of r²SCAN+rVV10's value.", "zero_point_term_to_add_eV": {"r²SCAN+rVV10": -0.03}}, {"quantity": "saddle's energy from the gas", "definition": "The energy of saddle 2 less that of the reactants apart. It's negative where the saddle lies below the gas's level.", "eV": {"r²SCAN+rVV10": 1.75, "HSE06-D3(BJ)": 1.65, "rev-vdW-DF2": 1.42, "RPBE": 2.02, "ωB97M-V on a cluster": 1.96}, "agreement": "The slab's 3 methods with dispersion agree on the sign, and span 0.33 eV, or 19% of r²SCAN+rVV10's value. RPBE, without dispersion, has the same sign as r²SCAN+rVV10.", "zero_point_term_to_add_eV": {"r²SCAN+rVV10": -0.02}}, {"quantity": "reverse barrier", "definition": "The energy of saddle 2 less that of the path's end. It's the largest such rise on the way back from the path's end.", "eV": {"r²SCAN+rVV10": 1.97, "HSE06-D3(BJ)": 1.93, "rev-vdW-DF2": 1.73, "RPBE": 1.93, "ωB97M-V on a cluster": 2.22}, "agreement": "The slab's 3 methods with dispersion span 0.24 eV, or 12% of r²SCAN+rVV10's value.", "zero_point_term_to_add_eV": {"r²SCAN+rVV10": -0.08}}, {"quantity": "largest rise", "definition": "Each method's own largest rise from one state to a later one, between the reactants and the products, among the states that it calculated. In r²SCAN+rVV10 it's from the path's start to saddle 2.", "eV": {"r²SCAN+rVV10": 1.95, "HSE06-D3(BJ)": 1.92, "rev-vdW-DF2": 1.65, "RPBE": 2.02, "ωB97M-V on a cluster": 2.21}, "agreement": "The slab's 3 methods with dispersion span 0.30 eV, or 15% of r²SCAN+rVV10's value.", "zero_point_term_to_add_eV": {"r²SCAN+rVV10": -0.03}}, {"quantity": "adsorption energy", "definition": "The energy of the path's start less that of the reactants apart. It's negative where the gas binds, before it reacts. Only places near the reacting sites were searched.", "eV": {"r²SCAN+rVV10": -0.2, "HSE06-D3(BJ)": -0.27, "rev-vdW-DF2": -0.23, "RPBE": 0.05, "ωB97M-V on a cluster": -0.24}, "agreement": "The slab's 3 methods with dispersion agree on the sign, and span 0.07 eV, or 35% of r²SCAN+rVV10's value. RPBE, without dispersion, has the opposite sign to r²SCAN+rVV10.", "zero_point_term_to_add_eV": {"r²SCAN+rVV10": 0.02}}, {"quantity": "reaction energy", "definition": "The energy of the path's end less that of the reactants apart. It's negative where the step releases energy. The product is the minimum in which this path ends, and may not be the lowest.", "eV": {"r²SCAN+rVV10": -0.23, "HSE06-D3(BJ)": -0.28, "rev-vdW-DF2": -0.3, "RPBE": 0.09, "ωB97M-V on a cluster": -0.26}, "agreement": "The slab's 3 methods with dispersion agree on the sign, and span 0.07 eV, or 30% of r²SCAN+rVV10's value. RPBE, without dispersion, has the opposite sign to r²SCAN+rVV10.", "zero_point_term_to_add_eV": {"r²SCAN+rVV10": 0.06}}], "rate_constants": {"about": "log₁₀ of rates in s⁻¹ over one saddle at one site, by harmonic transition-state theory. Each takes its method's energies, and r²SCAN+rVV10's quantum vibrations of the atoms that the zero-point terms cover, with those under 50 cm⁻¹ raised to that. The spread is that of the methods with dispersion. It isn't the whole error, since tunnelling, other paths, anharmonic motion and the other atoms' entropy are left out. None is given where a barrier is too low for the theory, or from a molecule that the method binds by under 3kT. They haven't been checked against measurements, and aren't rates of growth or etching.", "tables": [{"of": "From the gas over saddle 2. It's for a free site and an ideal gas at 1 Torr, and holds while adsorbed molecules mostly desorb again. None is given where they would mostly fill the site.", "rates": [{"celsius": 25, "log10_per_second": {"r²SCAN+rVV10": -26.5, "HSE06-D3(BJ)": -24.9, "rev-vdW-DF2": -21.0, "RPBE": -31.1, "ωB97M-V on a cluster": -30.2}, "spread_in_decades": 9.2}, {"celsius": 250, "log10_per_second": {"r²SCAN+rVV10": -13.7, "HSE06-D3(BJ)": -12.8, "rev-vdW-DF2": -10.6, "RPBE": -16.3, "ωB97M-V on a cluster": -15.8}, "spread_in_decades": 5.2}, {"celsius": 600, "log10_per_second": {"r²SCAN+rVV10": -6.7, "HSE06-D3(BJ)": -6.2, "rev-vdW-DF2": -4.8, "RPBE": -8.3, "ωB97M-V on a cluster": -8.0}, "spread_in_decades": 3.2}]}, {"of": "From the path's start over saddle 2. The molecule can desorb instead, so this doesn't rank gases by how readily they react.", "rates": [{"celsius": 25, "log10_per_second": {"r²SCAN+rVV10": -20.0, "HSE06-D3(BJ)": -19.6, "rev-vdW-DF2": -15.0, "RPBE": null, "ωB97M-V on a cluster": -24.4}, "spread_in_decades": 9.4}, {"celsius": 250, "log10_per_second": {"r²SCAN+rVV10": -6.1, "HSE06-D3(BJ)": -5.9, "rev-vdW-DF2": -3.3, "RPBE": null, "ωB97M-V on a cluster": -8.6}, "spread_in_decades": 5.3}, {"celsius": 600, "log10_per_second": {"r²SCAN+rVV10": null, "HSE06-D3(BJ)": 1.4, "rev-vdW-DF2": null, "RPBE": null, "ωB97M-V on a cluster": -0.2}}]}, {"of": "Backwards from the path's end over saddle 2.", "rates": [{"celsius": 25, "log10_per_second": {"r²SCAN+rVV10": -19.0, "HSE06-D3(BJ)": -18.2, "rev-vdW-DF2": -14.8, "RPBE": -18.2, "ωB97M-V on a cluster": -23.2}, "spread_in_decades": 8.4}, {"celsius": 250, "log10_per_second": {"r²SCAN+rVV10": -4.9, "HSE06-D3(BJ)": -4.5, "rev-vdW-DF2": -2.5, "RPBE": -4.5, "ωB97M-V on a cluster": -7.3}, "spread_in_decades": 4.8}, {"celsius": 600, "log10_per_second": {"r²SCAN+rVV10": 2.6, "HSE06-D3(BJ)": 2.9, "rev-vdW-DF2": 4.0, "RPBE": 2.9, "ωB97M-V on a cluster": 1.2}, "spread_in_decades": 2.8}]}]}, "notes": ["A separate search over sites and conformers found no product of this equation alone that lies more than 0.05 eV below this path's."], "states": {"about": "All of these are r²SCAN+rVV10's, unless a key names another method. An atom's number is its place in the cell, and a bonded neighbour is any atom within about 1.3 times the sum of the covalent radii, which at a saddle can be a mere contact. Energies count from the surface before the step, with any arriving gas far away. An imaginary wavenumber is from DFT's curvature along a direction that the optimiser's model gave, so its size is roughly a lower limit. Stiff vibrations are the harmonic ones above 1300 cm⁻¹, of the atoms around the reacting bonds alone. A slab's gap and edges are those of the whole thin slab at its k-points, surface states and underside included, so they aren't the material's own. Those points omit Γ, so they can overstate even the slab's gap, and serve only to compare states. Where a molecule has no bound empty level, its LUMO is a state of its box. The dipole is the whole cell's, and is positive where its positive end is on top. Bader's charges are left out where their basins were doubtful, and on a slab with covalent bonds between like atoms, where their signs can mislead. Hirshfeld's are on another scale, and are usually several times smaller. ", "in_order": [{"state": "the surface before the step", "is": "a minimum", "lengths_Å": {"Ge49–Ge45": 2.45}, "stiff_vibrations_per_cm": [2073, 2076], "bonded_neighbours_Å": {"Ge45": "Ge49 2.45, Ge39 2.45, Ge37 2.45, Ge28 2.46", "Ge49": "Ge55 2.43, Ge57 2.43, Ge45 2.45, I84 2.58"}, "hirshfeld_charges_e": {"Ge45": 0.0, "Ge49": 0.06}, "gap_eV": {"r²SCAN+rVV10": 2.06, "HSE06-D3(BJ)": 2.41}, "band_edges_from_the_vacuum_eV": {"r²SCAN+rVV10": {"highest_filled": -5.19, "lowest_empty": -3.13}, "HSE06-D3(BJ)": {"highest_filled": -5.37, "lowest_empty": -2.96}}, "dipole_e_Å": -0.18}, {"state": "the arriving gas", "is": "a molecule of HI", "lengths_Å": {"I85–H86": 1.61}, "stiff_vibrations_per_cm": [2345], "bonded_neighbours_Å": {"I85": "H86 1.61", "H86": "I85 1.61"}, "hirshfeld_charges_e": {"I85": -0.04, "H86": 0.04}, "homo_lumo_gap_eV": {"r²SCAN+rVV10": 5.61, "HSE06-D3(BJ)": 6.2}}, {"state": "the path's start", "is": "a minimum", "energy_eV": -0.2, "lengths_Å": {"Ge49–I85": 6.15, "Ge45–H86": 8.08, "I85–H86": 1.62, "Ge49–Ge45": 2.45}, "stiff_vibrations_per_cm": [2071, 2073, 2308], "bonded_neighbours_Å": {"Ge45": "Ge37 2.45, Ge39 2.45, Ge49 2.45, Ge28 2.47", "Ge49": "Ge57 2.43, Ge55 2.43, Ge45 2.45, I84 2.59", "I85": "H86 1.62", "H86": "I85 1.62"}, "hirshfeld_charges_e": {"Ge45": 0.0, "Ge49": 0.06, "I85": 0.01, "H86": 0.04}, "gap_eV": {"r²SCAN+rVV10": 2.02, "HSE06-D3(BJ)": 2.38}, "dipole_e_Å": -0.16}, {"state": "saddle 1", "is": "a saddle", "energy_eV": 1.38, "lengths_Å": {"Ge49–I85": 3.05, "Ge45–H86": 4.24, "I85–H86": 1.66, "Ge49–Ge45": 2.59}, "angles_deg": {"H86–I85–Ge49": 116, "Ge45–Ge49–I85": 97, "I85–H86–Ge45": 79, "Ge49–Ge45–H86": 68}, "stiff_vibrations_per_cm": [2023, 2120, 2121], "bonded_neighbours_Å": {"Ge45": "Ge37 2.47, Ge39 2.47, Ge28 2.50, Ge49 2.59", "Ge49": "Ge55 2.43, Ge57 2.43, Ge45 2.59, I85 3.05, I84 3.11", "I85": "H86 1.66, Ge49 3.05, I84 3.29", "H86": "I85 1.66"}, "hirshfeld_charges_e": {"Ge45": -0.01, "Ge49": 0.1, "I85": 0.14, "H86": 0.01}, "gap_eV": {"r²SCAN+rVV10": 1.12, "HSE06-D3(BJ)": 1.47}, "dipole_e_Å": -0.52, "other_bonds_since_the_reactants": "I84–I85 formed"}, {"state": "intermediate 1", "is": "a minimum", "energy_eV": 1.12, "lengths_Å": {"Ge49–I85": 2.71, "Ge45–H86": 3.59, "I85–H86": 1.7, "Ge49–Ge45": 2.48}, "other_bonds_since_the_reactants": "I84–I85 formed, and Ge49–I84 parted"}, {"state": "saddle 2", "is": "a saddle", "energy_eV": 1.75, "lengths_Å": {"Ge49–I85": 2.74, "Ge45–H86": 2.37, "I85–H86": 1.67, "Ge49–Ge45": 3.19}, "angles_deg": {"H86–I85–Ge49": 81, "Ge45–Ge49–I85": 79, "I85–H86–Ge45": 138, "Ge49–Ge45–H86": 63}, "imaginary_wavenumber_per_cm": 409, "stiff_vibrations_per_cm": [1785, 2071, 2072], "bonded_neighbours_Å": {"Ge45": "Ge28 2.49, Ge37 2.50, Ge39 2.50", "Ge49": "Ge55 2.44, Ge57 2.45, I84 2.70, I85 2.74", "I85": "H86 1.67, Ge49 2.74", "H86": "I85 1.67"}, "hirshfeld_charges_e": {"Ge45": -0.07, "Ge49": 0.12, "I85": 0.25, "H86": 0.03}, "gap_eV": {"r²SCAN+rVV10": 1.01, "HSE06-D3(BJ)": 1.39}, "dipole_e_Å": -0.1}, {"state": "the path's end", "is": "a minimum", "energy_eV": -0.23, "lengths_Å": {"Ge49–I85": 2.56, "Ge45–H86": 1.55, "I85–H86": 3.13, "Ge49–Ge45": 4.16}, "stiff_vibrations_per_cm": [2014, 2068, 2069], "bonded_neighbours_Å": {"Ge45": "H86 1.55, Ge28 2.43, Ge39 2.44, Ge37 2.44", "Ge49": "Ge57 2.48, Ge55 2.48, I85 2.56, I84 2.57", "I85": "Ge49 2.56", "H86": "Ge45 1.55"}, "hirshfeld_charges_e": {"Ge45": 0.04, "Ge49": 0.13, "I85": -0.03, "H86": -0.08}, "gap_eV": {"r²SCAN+rVV10": 1.83, "HSE06-D3(BJ)": 2.21}, "dipole_e_Å": -0.35}]}, "structures": {"about": "Positions in Å of the reacting groups and the atoms that hold them, with the vacuum along +z. The minima and saddles are r²SCAN+rVV10's. The slab is periodic in its plane, so two bonded atoms may be printed a cell apart.", "the path's start": "Ge28 6.00 1.40 11.25; Ge37 3.99 -1.44 13.26; Ge39 8.01 -1.44 13.26; Ge45 6.00 -0.04 13.25; Ge49 6.00 1.50 15.16; Ge55 3.97 2.84 15.20; Ge57 8.03 2.84 15.20; I84 6.00 0.31 17.45; I85 6.12 -3.14 19.19; H86 6.08 -4.57 19.94", "saddle 1": "Ge28 6.00 1.39 11.30; Ge37 4.02 -1.40 13.28; Ge39 7.98 -1.40 13.28; Ge45 6.00 0.08 13.43; Ge49 6.00 1.77 15.40; Ge55 3.87 2.93 15.22; Ge57 8.13 2.93 15.23; I84 6.00 2.95 18.28; I85 5.99 -0.29 17.65; H86 6.00 -1.88 17.18", "saddle 2": "Ge28 6.00 1.35 11.31; Ge37 4.10 -1.36 13.26; Ge39 7.90 -1.36 13.26; Ge45 6.00 0.24 13.54; Ge49 6.00 2.33 15.95; Ge55 3.76 3.02 15.26; Ge57 8.24 3.02 15.26; I84 6.00 3.46 18.40; I85 6.00 -0.05 17.30; H86 6.00 -0.64 15.74", "the path's end": "Ge28 6.00 1.40 11.20; Ge37 4.00 -1.43 13.25; Ge39 8.00 -1.43 13.25; Ge45 6.00 -0.04 13.16; Ge49 6.00 2.51 16.45; Ge55 3.84 3.05 15.36; Ge57 8.16 3.04 15.36; I84 6.00 3.96 18.57; I85 6.00 0.14 17.39; H86 6.00 0.93 14.36"}, "notes_on_the_results": {"doubts": ["By intermediate 1, Ge49–I84 parted too. The equation doesn't show that, and the energies include it."]}, "run_times": ["search for the step's paths with the learned potential PET-MAD and D3(BJ) (86 atoms): 1,975 s on 16 vCPUs (AMD EPYC).", "starts for a second search with the learned potential PET-MAD and D3(BJ) (86 atoms): 182 s on 8 vCPUs (Intel Xeon).", "searches for saddles and their ends with a learned potential, and not DFT (86 atoms): 55 s on one shared H100.", "single points on a second search's paths with the learned potential PET-MAD and D3(BJ) (86 atoms): 29 s on 4 vCPUs (Intel Xeon).", "search for the lowest product with the learned potential PET-MAD and D3(BJ) (86 atoms): 198 s on 16 vCPUs (AMD EPYC).", "first guesses at the step's saddles with the learned potential PET-MAD and D3(BJ) (86 atoms): 236 s on 16 vCPUs (AMD EPYC).", "relaxations with a learned potential, and not DFT (86 atoms): 39 s on one shared H100.", "checks of the proposed structures with the learned potential PET-MAD and D3(BJ) (86 atoms): 17 s on 8 vCPUs (AMD EPYC).", "single points of a molecule or a capped cluster in HSE06-D3(BJ), ωB97M-V, r²SCAN+rVV10, in a triple-zeta basis, in PySCF, 5 runs (23 to 25 atoms): 259 to 403 s each on 16 vCPUs (AMD EPYC).", "single points of a molecule or a capped cluster in HSE06-D3(BJ), ωB97M-V, r²SCAN+rVV10, in a triple-zeta basis, in PySCF (2 atoms): 15 s on 8 vCPUs (Intel Xeon)."]}